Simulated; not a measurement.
{"formula": "HfNi5P4", "space_group": "Immm", "property": "optical response and colour of a metal", "method": {"name": "r²SCAN", "program": "dft", "known_error": "In our tests on 21 metals, its reflectance near 633 nm missed the measured one by 4 percentage points in the median, but by 19 to 28 in copper, TiN and AuAl₂, and in an earlier test by 38 in VN."}, "notes": ["The spectrum is that of independent particles, without local fields or spin–orbit coupling. The free electrons' damping isn't calculated, but taken as 0.1 eV. The transitions between bands are smeared by 0.1 eV, and their lifetimes, which would smooth peaks and dips, are left out.", "A reflectance is a flat surface's at normal incidence, and the colour is that of its mirror reflection in daylight. They and ε are means over polarisations. The film is free-standing and has that mean ε, and the sunlight is AM1.5G. The sphere is far smaller than the wavelength, and a value for a range is a mean over photon energy.", "The lowest plasmon is taken as the first energy at which ε₁ rises through zero with an ε₂ under 2, or under 5 if that zero is sharp. The strongest peak of energy loss can lie far higher. Over 8 eV ε₁ often grazes zero, so the plasmon can be many eV wide, and another zero could have counted. Its energy hasn't been tested against measurement."], "structure": {"cell": {"a": 3.592, "b": 6.38, "c": 11.706}, "sites": [["Hf", "2a", 0, 0, 0], ["Ni", "2d", 0.5, 0, 0.5], ["Ni", "8l", 0, 0.3069, 0.3209], ["P", "4h", 0, 0.1953, 0.5], ["P", "4i", 0, 0, 0.234]], "relaxed_in": "r²SCAN", "starting_structure": "a calculated one from the Alexandria database"}, "values": {"unscreened_plasma_energy_of_free_electrons_eV": 3.93, "least_unscreened_plasma_energy_over_polarisations_eV": 2.8, "polarisation_of_plasmon_and_onset": "along c", "lowest_plasmon_eV": 20.07, "interband_onset_eV": null, "reflectance_percent": {"450 nm": 45, "550 nm": 50, "633 nm": 49, "650 nm": 49}, "permittivity_at_633_nm": {"ε1": 2.0, "ε2": 17}, "interband_ε2": {"0.5 eV": 60, "0.75 eV": 30, "1 eV": 25, "1.25 eV": 21, "1.5 eV": 17, "2 eV": 17, "3 eV": 12, "5 eV": 9.8}, "colour_CIELAB": {"L*": 76, "a*": -2, "b*": 4, "C*": 5}, "sunlight_absorbed_by_an_opaque_piece_percent": 45, "daylight_through_a_10_nm_film_percent": 28, "width_of_hyperbolic_range_eV": 0.0, "absorption_of_a_small_sphere_in_water_um2_per_um3": {"400 to 700 nm": 18, "700 to 1350 nm": 7.2}, "mean_interband_ε2_from_800_to_2500_nm": 28}, "ground_state": {"method": "r²SCAN", "program": "dft", "energy_above_hull_meV_per_atom": 75, "magnetic_order": "none"}, "notes_on_the_results": {"notes": ["The free electrons' plasma energy is 3.93 eV (4.3 along a, 2.8 along b and 4.4 along c). The plasmon is given for light polarised along c, where the crystal conducts best. That polarisation's ε₁ first rises through zero at 1.73 eV, but with an ε₂ of 11 that is too damped to count as a plasmon. The lowest zero that is sharp, or has little loss, is the plasmon at 20.07 eV.", "Up to 8 eV, the mean ε₂ of the transitions between bands has a local peak of 9.9 at 4.8 eV. For light polarised along c, the ε₂ of the transitions between bands is already over 1 at 0.3 eV, the lowest energy that is looked at, so no onset is given. A clear window, in which it stays under 1 just above the plasmon, is looked for only where the plasmon lies under 5 eV.", "At 633 nm, by axis, ε is 0.29 + 15i along a, 3.6 + 24i along b and 2.2 + 12i along c. Depending on the polarisation, it reflects 49% along a, 54% along b and 42% along c, a contrast of 12 points.", "The absorption of a small sphere of it in water has no strong, clear peak between 0.5 and 5 eV, but rises to 45 μm² per μm³ by 5 eV. The sphere's plasmon needs ε₁ near −3.5 and a small ε₂.", "From 4.89 eV to 8 eV, the highest that is looked at, ε₁ is negative for one polarisation and positive for another, and that is the widest of several such stretches. But to count as hyperbolic it has to be larger in size than ε₂ in both, and no such range is 0.05 eV wide. Within that stretch it comes nearest at 7.64 eV, where ε is −0.51 + 6.0i along a, −2.1 + 7.8i along b and 0.81 + 5.2i along c."]}, "run_times": {"this_property": ["r²SCAN single point with independent-particle optics (10 atoms, 480 k-points, 240-point k-mesh for the optics, 143 bands, k·p interpolation between the k-points): 2.6 min on 4 vCPUs (Intel Xeon)."]}}